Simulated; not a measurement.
{"formula": "Cs3AuO2", "space_group": "P2_1/c", "property": "relaxed structure and formation energy", "method": {"name": "r²SCAN+rVV10", "program": "dft"}, "notes": ["A learned potential took the relaxation's first steps, and DFT finished it. No distortion of lower symmetry was looked for, except any that an order of spins or orbitals brings, so the crystal may be unstable against one.", "The values with spin–orbit coupling rest on a further run, with no atom moved. All the others leave it out.", "The hull is built from a list of measured and predicted phases of these elements, in the same method. Most of those were relaxed by a learned potential and then loosely by DFT, which in a few left the potential's cell as it was.", "In our tests the cohesive energies of 22 transition metals missed by 0.4 eV per atom on average, and a compound carries its elements' errors in proportion.", "A label such as Cs1 counts that element's sites, in the structure's order.", "The formation energy is relative to bcc Cs, fcc Au and O₂ molecules.", "In our tests on compounds of Rh, Ir, Pd, Pt or Au with oxygen or a halogen, the gap in r²SCAN+rVV10 was typically 30 to 50% narrower than HSE06's, which may itself be too wide.", "With spin–orbit coupling a gap in r²SCAN+rVV10 is usually too narrow, so it needn't be nearer the real one than the gap without."], "caution": "Some of these results are doubtful; see the notes after them.", "structure": {"cell": {"a": 10.098, "b": 19.676, "c": 13.823, "beta": 132.58}, "sites": [["Cs", "4e", 0.0472, 0.0898, 0.078], ["Cs", "4e", 0.0799, 0.0894, 0.5733], ["Cs", "4e", 0.1534, 0.2489, 0.7765], ["Cs", "4e", 0.2353, 0.0706, 0.9138], ["Cs", "4e", 0.2404, 0.5961, 0.2982], ["Cs", "4e", 0.2618, 0.5862, 0.7944], ["Cs", "4e", 0.3399, 0.7441, -0.0017], ["Cs", "4e", 0.4047, 0.2333, 0.6387], ["Cs", "4e", 0.432, 0.5629, 0.1332], ["Au", "4e", 0.099, 0.7486, 0.1135], ["Au", "4e", 0.2407, 0.0786, 0.409], ["Au", "4e", 0.4425, 0.5795, 0.6391], ["O", "4e", 0.0645, 0.1803, 0.9137], ["O", "4e", 0.0672, 0.0055, 0.3645], ["O", "4e", 0.2625, 0.6765, 0.1406], ["O", "4e", 0.282, 0.508, 0.6165], ["O", "4e", 0.398, 0.1531, 0.8343], ["O", "4e", 0.4167, 0.1503, 0.4542]], "relaxed_in": "r²SCAN+rVV10", "before_relaxation": {"source": "a measured one from the Crystallography Open Database", "space_group": "P2_1/c", "cell": {"a": 10.196, "b": 19.843, "c": 13.973, "beta": 132.76}, "sites": [["Cs", "4e", 0.0483, 0.0897, 0.0773], ["Cs", "4e", 0.0793, 0.0891, 0.573], ["Cs", "4e", 0.1514, 0.2485, 0.7763], ["Cs", "4e", 0.2294, 0.071, 0.9117], ["Cs", "4e", 0.2446, 0.5949, 0.2991], ["Cs", "4e", 0.2679, 0.5863, 0.7955], ["Cs", "4e", 0.3434, 0.7438, 0.0006], ["Cs", "4e", 0.4019, 0.2325, 0.6375], ["Cs", "4e", 0.4317, 0.5632, 0.1329], ["Au", "4e", 0.1022, 0.7483, 0.1151], ["Au", "4e", 0.2379, 0.0784, 0.4068], ["Au", "4e", 0.444, 0.5791, 0.6373], ["O", "4e", 0.056, 0.1811, 0.911], ["O", "4e", 0.068, 0.005, 0.365], ["O", "4e", 0.263, 0.6762, 0.142], ["O", "4e", 0.285, 0.508, 0.615], ["O", "4e", 0.397, 0.1531, 0.835], ["O", "4e", 0.41, 0.1512, 0.451]]}}, "values": {"formation_energy_eV_per_atom": -1.183, "energy_above_hull_meV_per_atom": 0, "cohesive_energy_eV_per_atom": 3.16, "band_gap_eV": 2.19, "gap_is_direct": true, "least_direct_gap_eV": 2.19, "density_g_per_cm3": 6.18, "volume_Å3_per_atom": 28.09, "magnetic_order": "none", "formation_energy_with_spin_orbit_eV_per_atom": -1.183, "band_gap_with_spin_orbit_eV": 2.09, "least_direct_gap_with_spin_orbit_eV": 2.09, "dimensions_of_bonding": 3, "is_polar": false, "nearest_neighbours_Å": {"Au–O": 2.0, "Cs–O": 2.76}, "neighbours": {"Cs1": "3 O (1 at 2.81, 1 at 2.96 and 1 at 2.98 Å) [CsO₃, with angles of 94, 95 and 104°]", "Cs2": "4 O at 2.86 to 3.25 Å [CsO₄, with angles of 95 to 130°]", "Cs3 and Cs7": "3 O at 2.76 to 2.92 Å [CsO₃, with angles of 95 to 108°]", "Cs4": "4 O at 2.76 to 3.24 Å [CsO₄, with angles of 94 to 149°]", "Cs5": "2 O at 2.82 and 2.90 Å (110° apart) [1 more O at 3.91 Å]", "Cs6": "4 O at 2.99 to 3.26 Å [CsO₄ tetrahedron, angles 97 to 123°]", "Cs8": "4 O at 3.10 to 3.17 Å [CsO₄ tetrahedron, angles 95 to 119°]", "Cs9": "4 O at 2.86 to 3.26 Å [CsO₄, with angles of 93 to 126°]", "Au1, Au2 and Au3": "2 O at 2.00 to 2.01 Å (178 to 180° apart)", "O1, O3, O4, O5 and O6": "1 Au at 2.00 to 2.01 Å and 5 Cs at 2.76 to 3.17 Å [OAuCs₅ octahedron, uneven bonds, angles 77 to 122°]", "O2": "1 Au at 2.01 Å and 6 Cs at 2.86 to 3.26 Å"}, "shortest_distances_of_other_pairs_Å": {"Cs–Au": 3.55, "Cs–Cs": 3.66}, "lowest_mixture_of_other_formulas": [{"formula": "Cs2O", "space_group": "R-3m", "share_of_atoms": 0.5, "formation_energy_eV_per_atom": -1.195, "structure_is_from": "the Materials Project"}, {"formula": "CsAuO", "space_group": "I4/mmm", "share_of_atoms": 0.5, "formation_energy_eV_per_atom": -0.954, "structure_is_from": "the Materials Project"}], "energy_above_that_mixture_meV_per_atom": -109}, "measured": ["Measured at an unlisted temperature: a = 10.196 Å, b = 19.843 Å, c = 13.973 Å and β = 132.76° (Mudring and Jansen, Zeitschrift für anorganische und allgemeine Chemie, 2001; COD 1510110). The relaxed volume is 2.6% smaller. In the measured cell, the relaxed fractional coordinates put every atom within 0.07 Å of its measured place.", "Measured: volume 28.83 Å³/atom (diffraction)."], "notes_on_the_results": {"notes": ["An estimate puts this formula's other structure higher. It rests on a stored DFT result in the DFT code's r²SCAN, shifted by a fit to the scale of the DFT code's r²SCAN+rVV10. Only the shift depends on a structure that a learned potential relaxed. The nearest is in space group P4_2/mnm, and is estimated to lie about 50 meV per atom higher.", "The relaxed crystal is itself among the listed phases, one from the Materials Project, and the Materials Project or the COD lists a sample in its space group.", "No moments survive from a start with parallel spins.", "The band gap is direct, at Γ.", "Its band edges weren't searched for again with spin–orbit coupling, so its gap with that may be too wide."], "on_the_method": {"known_error": "On compounds with a large volume per atom in our tests, it missed measured formation enthalpies by 0.06 eV per atom and volumes by 1.7% on average. Its competing phases and elements may have used any of our builds. Put on one zero, their energies agreed within 0.13 meV per atom in nine of ten, but about one magnetic run in fifty ended in another state."}}, "run_times": {"relaxation_and_ground_state": ["The learned potential PET-MAD, first guess at the structure, which DFT may not use (72 atoms): 23 s on 4 vCPUs (AMD EPYC).", "r²SCAN+rVV10 single point, 3 runs (72 atoms): from 21 s (4 k-points) to 64 s (18 k-points) on 16 vCPUs (Intel Xeon), summing to 2.1 min.", "r²SCAN+rVV10 relaxation (72 atoms, 6 k-points, 5 steps): 60 s on 16 vCPUs (Intel Xeon).", "r²SCAN+rVV10 single point with band energies, 2 runs (72 atoms, 6 k-points): 44 s (bands at 12 k-points) and 2.8 min (bands at 39 k-points) on 16 vCPUs (Intel Xeon).", "r²SCAN+rVV10+SOC single point with band energies (72 atoms, 4 k-points, bands at 12 k-points): 3.8 min on 16 vCPUs (Intel Xeon).", "Together these used 2.8 vCPU-hours."]}}